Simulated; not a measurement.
{"formula": "Li3Ce2NpS6", "space_group": "C2/m", "property": "relaxed structure and formation energy", "method": {"name": "r²SCAN", "program": "dft", "known_error": "On compounds of Pa to Cm in our tests, with or without rVV10, it missed over 50 measured formation enthalpies by 0.07 to 0.08 eV per atom and 147 volumes by 2.2% on average."}, "notes": ["A learned potential took the relaxation's first steps, and DFT finished it. No distortion of lower symmetry was looked for, except any that an order of spins or orbitals brings, so the crystal may be unstable against one.", "The values with spin–orbit coupling rest on a further run, with no atom moved and the spins started along c. All the others leave it out. With Pa to Cm we haven't tested the coupling's effect on the formation energy against measurement, and it can differ much between functionals and between programs.", "The hull is built from a list of measured and predicted phases of these elements, in the same method. Most of those were relaxed by a learned potential and then loosely by DFT, which in a few left the potential's cell as it was.", "In our tests the cohesive energies of Th to Cm missed by up to 1 eV per atom.", "A label such as Li1 counts that element's sites, in the structure's order.", "The formation energy is relative to bcc Li, fcc Ce, α-Np and orthorhombic S₈.", "Our list of phases has no other structure of this formula, so none was compared.", "r²SCAN leaves the 4f electron of trivalent Ce at the Fermi level, which can make an insulator a metal. A partly filled 4f shell has several states in r²SCAN, and a calculation can end in one that is up to 0.1 eV per atom above the lowest.", "A partly filled 5f shell has several states in r²SCAN, and a calculation can end in one that is up to 0.1 eV per atom above the lowest, with another gap and another ranking of the magnetic orders.", "The moments on neptunium are the spins alone, without the orbital moment, which opposes the spin and is usually as large or larger. The real moments on neptunium, and their order, may be quite different, or they may vanish.", "Neptunium has no stable isotope, so this crystal is radioactive.", "r²SCAN can choose the wrong magnetic order, or give one to a crystal that really has none.", "The moment on Ce is the spin alone, without the orbital moment, which opposes the spin and is usually larger."], "values": {"formation_energy_eV_per_atom": -2.002, "energy_above_hull_meV_per_atom": 35, "cohesive_energy_eV_per_atom": 4.9, "band_gap_eV": 0.65, "gap_is_direct": true, "least_direct_gap_eV": 0.65, "density_g_per_cm3": 4.53, "volume_Å3_per_atom": 22.31, "magnetic_order": "antiferromagnetic", "kind_of_order_is_decided_in_this_method": true, "net_moment_μB_per_formula_unit": 0.0, "formation_energy_with_spin_orbit_eV_per_atom": -1.985, "band_gap_with_spin_orbit_eV": 0.59, "dimensions_of_bonding": 3, "is_polar": false, "nearest_neighbours_Å": {"Li–S": 2.75, "Np–S": 2.81, "Ce–S": 2.85}, "neighbours": {"Li1": "6 S (4 at 2.79 and 2 at 2.83 Å) [LiS₆ octahedron, angles 86 to 94°]", "Li2": "6 S (2 at 2.75, 2 at 2.79 and 2 at 2.87 Å) [LiS₆ octahedron, angles 84 to 94°]", "Ce": "6 S at 2.85 Å [CeS₆ octahedron]", "Np": "6 S at 2.81 Å [NpS₆ octahedron]", "S1": "3 Li (2 at 2.75 and 1 at 2.83 Å), 1 Np at 2.81 Å and 2 Ce at 2.85 Å", "S2": "3 Li (2 at 2.79 and 1 at 2.87 Å), 1 Np at 2.81 Å and 2 Ce at 2.85 Å"}, "shortest_distances_of_other_pairs_Å": {"Li–Np": 3.86, "Li–Ce": 3.89, "Li–Li": 3.96}, "lowest_mixture_of_other_formulas": [{"formula": "LiCeS2", "space_group": "Pnma", "share_of_atoms": 0.667, "formation_energy_eV_per_atom": -2.09, "structure_is_by_analogy": true}, {"formula": "Np2S3", "space_group": "Pnma", "share_of_atoms": 0.208, "formation_energy_eV_per_atom": -2.181, "structure_is_from": "the Materials Project"}, {"formula": "Li2S", "space_group": "Fm-3m", "share_of_atoms": 0.125, "formation_energy_eV_per_atom": -1.511, "structure_is_from": "the Materials Project"}], "energy_above_that_mixture_meV_per_atom": 35}, "structure": {"cell": {"a": 7.068, "b": 12.244, "c": 6.619, "beta": 110.8}, "sites": [["Li", "2a", 0, 0, 0], ["Li", "4g", 0, 0.3384, 0], ["Ce", "4h", 0, 0.1671, 0.5], ["Np", "2d", 0, 0.5, 0.5], ["S", "4i", 0.2553, 0, 0.7543], ["S", "8j", 0.2493, 0.3356, 0.755]], "relaxed_in": "r²SCAN", "before_relaxation": {"source": "a calculated one from the Alexandria database", "left_out_as_compressed": true, "compared_with": "the relaxed cell, which is over 3% larger"}}, "notes_on_the_results": {"notes": ["Through its 6 S, each Li shares edges with 6 Li, 4 Ce and 2 Np, and corners with 4 Ce and 2 Np. Through its 6 S, Ce shares edges with 6 Li, 3 Ce and 3 Np, and corners with 6 Li. Through its 6 S, Np shares edges with 6 Li and 6 Ce, and corners with 6 Li.", "Its gap is called direct or indirect in the zone of the magnetic cell, which is twice as large as the crystal's primitive cell and folds its bands. r²SCAN puts the filled 5f levels of neptunium too high and the empty ones too low, so the real gap may be much wider than r²SCAN's.", "Spin–orbit coupling changes the gap by at most a third, and on average narrows the direct gaps by under a third of the least one, so the bands are taken not to be inverted by it."]}, "run_times": {"relaxation_and_ground_state": ["The learned potential PET-OMat, first guess at the structure, which DFT may not use (12 atoms): 7 s on 4 vCPUs (Intel Xeon).", "r²SCAN single point, 6 runs (12 atoms, spin-polarised): from 1.7 min (40 k-points, light settings) to 8.1 min (36 k-points) on 4 vCPUs (Intel Xeon), summing to 31 min.", "r²SCAN single point, 11 runs (spin-polarised): from 19 s to 54 s (both of those: 24 atoms, 24 k-points, light settings) on 16 vCPUs, summing to 6.5 min.", "r²SCAN relaxation, 5 runs (spin-polarised): from 2.0 min (12 atoms, 135 k-points, 2 steps) to 8.1 min (24 atoms, 90 k-points, 6 steps) on 16 vCPUs (Intel Xeon), summing to 19 min.", "r²SCAN single point with band energies, 3 runs (24 atoms, spin-polarised): from 34 s (24 k-points, bands at 12 k-points) to 4.9 min (90 k-points, bands at 30 k-points) on 16 vCPUs, summing to 9.6 min.", "r²SCAN+SOC single point with band energies, 2 runs (24 atoms, 24 k-points): 6.7 min (bands at 12 k-points) and 87 min (with a search for the band edges over many further k-points) on 16 vCPUs.", "Together these used 36 vCPU-hours."]}}